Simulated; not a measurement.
{"formula": "Ca7Sn2GeN2", "space_group": "Cmmm", "property": "electric field gradients and quadrupole couplings", "method": {"name": "r²SCAN", "program": "dft", "known_error": "In our tests on 74 crystals, 83 quadrupole couplings of various elements lay typically 10% from the measured ones, and within 25% four times in five, though small ones can be far off."}, "notes": ["The gradients are for atoms at rest. Vzz is the tensor's principal value of largest size. A coupling is the size of eQVzz/h, for the isotope's tabulated quadrupole moment Q (Stone, IAEA, INDC(NDS)-0833, 2021). A site's number counts its element's sites in the structure's order.", "Spin–orbit coupling is left out, which can move the gradients at and beside Sn. In our tests it moved some heavy elements' by next to nothing, and Bi's in Bi₂Se₃ by over half."], "values": {"sites": {"Ca1": {"Vzz_1e21_V_per_m2": -7.88, "asymmetry": 0.02, "isotope": "43Ca", "quadrupole_coupling_size_MHz": 7.77, "highest_NQR_line_MHz": 1.66}, "Ca2": {"Vzz_1e21_V_per_m2": -5.22, "asymmetry": 0.11, "isotope": "43Ca", "quadrupole_coupling_size_MHz": 5.15, "highest_NQR_line_MHz": 1.1}, "Ca3": {"Vzz_1e21_V_per_m2": -9.21, "asymmetry": 0.02, "isotope": "43Ca", "quadrupole_coupling_size_MHz": 9.08, "highest_NQR_line_MHz": 1.95}, "Ca4": {"Vzz_1e21_V_per_m2": -7.71, "asymmetry": 0.15, "isotope": "43Ca", "quadrupole_coupling_size_MHz": 7.61, "highest_NQR_line_MHz": 1.63}, "Sn": {"Vzz_1e21_V_per_m2": -26.7, "asymmetry": 0.37}, "Ge": {"Vzz_1e21_V_per_m2": -1.52, "asymmetry": 0.8, "isotope": "73Ge", "quadrupole_coupling_size_MHz": 7.18, "highest_NQR_line_MHz": 1.13}, "N": {"Vzz_1e21_V_per_m2": 1.07, "asymmetry": 0.54, "Vzz_axis": "along c (towards a neighbouring Ca)", "isotope": "14N", "quadrupole_coupling_size_MHz": 0.527, "highest_NQR_line_MHz": 0.466}}}, "structure": {"cell": {"a": 4.789, "b": 23.941, "c": 4.895}, "sites": [["Ca", "2a", 0, 0, 0], ["Ca", "4i", 0, 0.1967, 0], ["Ca", "4i", 0, 0.4052, 0], ["Ca", "4j", 0, 0.091, 0.5], ["Sn", "4j", 0, 0.2917, 0.5], ["Ge", "2c", 0.5, 0, 0.5], ["N", "4i", 0, 0.1018, 0]], "relaxed_in": "r²SCAN", "starting_structure": "a calculated one from the Open Quantum Materials Database"}, "ground_state": {"method": "r²SCAN", "program": "dft", "energy_above_hull_meV_per_atom": 0, "magnetic_order": "none"}, "notes_on_the_results": {"notes": ["By Löwdin's projections, N's p orbital along the axis of Vzz holds 1.43 electrons, and the two across it 1.46 each on average. These counts move charge from anions to cations, so they compare only between sites with like neighbours, and to about 0.03 electron. In our tests an imbalance of under 0.2 electron followed the gradient poorly.", "At Ca1, Ca2, Ca3, Ca4, Sn and Ge, a coarser mesh of k-points may change the gradient by up to a quarter, or by 0.04 × 10²¹ V/m² where it is small."]}, "run_times": {"this_property": ["r²SCAN single point with electric field gradients, 2 runs (12 atoms): 13 s (384 k-points) and 16 s (720 k-points) on 16 vCPUs (AMD EPYC).", "r²SCAN single point (12 atoms, 384 k-points): 11 s on 16 vCPUs (AMD EPYC).", "Together these used 11 vCPU-minutes."]}}